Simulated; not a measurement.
{"formula": "Na3MgIn3Br8", "space_group": "R-3m", "property": "orbital make-up of the electronic states", "method": {"name": "r²SCAN+rVV10, with Löwdin's projections of the states", "program": "our DFT code", "known_error": "In our tests on 61 crystals, our DFT code and VASP agreed within 0.05 eV on a centre and 1 point on a share nine times in ten, but another choice of orbitals often changes a share by 10 to 60% of itself, and typically moves a centre by 0.1 eV, or by 0.3 for an early metal's d and 0.7 for a metal's p."}, "notes": ["Our DFT code projects the states on free atoms' orbitals, made orthogonal by Löwdin's method, and our own script averages over energy, so counts and shares are approximate.", "A shell's centre is the mean energy of the middle 80% of its filled states, over all its element's atoms, and its marks are the means around their 10% and 90% points. Its count includes its share of the bonds, so a formally empty shell has one too.", "Energies are from the valence-band top, and states are counted down to −17 eV. A shell may have gaps between its marks, so its centre is a mean and needn't be a level. Weight in a distant band can pull a mark far out, and the centre too.", "The shares of the highest filled and the lowest empty state are means over any states that are degenerate with them. Those within 0.3 eV can differ, since a flatter band nearby can outweigh that state.", "The rest of the states lies in shells that aren't named, such as most elements' outer s, or in no orbital, as between the atoms. Most metals' empty p shells aren't projected on, so their neighbours' counts and shares take in part of that weight.", "These states are calculated without spin–orbit coupling, which would split Br 4p and In 5p.", "The remaining notes are on the crystal's structure and ground state.", "The gap of a halide in r²SCAN+rVV10 is typically 25 to 35% too narrow, by our tests."], "structure": {"cell": {"a": 8.378, "c": 23.089}, "sites": [["Na", "9d", 0.5, 0, 0.5], ["Mg", "3b", 0, 0, 0.5], ["In", "9e", 0.5, 0, 0], ["Br", "6c", 0, 0, 0.238], ["Br", "18h", 0.1538, 0.8462, 0.5667]], "relaxed_in": "r²SCAN+rVV10", "starting_structure": "a calculated one from the Alexandria database"}, "values": {"filled_shells": {"In 5s": {"electrons_per_atom": 1.9, "centre_eV": -2.51, "lower_mark_eV": -4.7, "upper_mark_eV": -0.4}, "In 5p": {"electrons_per_atom": 0.8, "centre_eV": null, "lower_mark_eV": null, "upper_mark_eV": -2.1}, "Br 4p": {"electrons_per_atom": 5.6, "centre_eV": -2.5, "lower_mark_eV": -3.9, "upper_mark_eV": -1.4}}, "shares_within_0.3_eV_of_the_valence_band_top_percent": {"Br 4p": 60, "In 5s": 38, "the rest": 2}, "shares_within_0.3_eV_of_the_conduction_band_bottom_percent": {"In 5p": 73, "Br 4p": 16, "In 5s": 1, "the rest": 11}, "shares_of_the_highest_filled_state_percent": {"Br 4p": 63, "In 5s": 36, "the rest": 1}, "shares_of_the_lowest_empty_state_percent": {"In 5p": 73, "Br 4p": 16, "the rest": 11}}, "ground_state": {"method": "r²SCAN+rVV10", "program": "our DFT code", "energy_above_hull_meV_per_atom": 51, "magnetic_order": "none"}, "notes_on_the_results": {"notes": ["Part of In 5p lies far down, among the s bands, which pull its lower mark down to −14.6 eV, and can pull its centre too, which comes out at −4.60 eV, so neither is given as a value."]}, "run_times": {"this_property": ["Our DFT code, r²SCAN+rVV10 single point with density of states (15 atoms, 4×4×4 k-mesh, 8×8×8 k-mesh for the density of states): 32 s on 16 vCPUs (Intel Xeon)."]}}